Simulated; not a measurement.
{"formula": "NaInO2", "space_group": "R-3m", "property": "relaxed structure and ground state", "method": {"name": "r²SCAN", "program": "dft", "in_general": "The crystal is relaxed with density functional theory in a plane-wave PAW code, using r²SCAN, a meta-GGA functional, with spin. DFT starts from a learned potential's guess (PET-MAD or PET-OMat) where that lies near the starting structure, and from the starting structure too where the guess goes far. A few collinear magnetic orders are tried wherever a moment survives, and the relaxation keeps the starting symmetry unless such an order lowers it. All this is at 0 K, for perfectly ordered crystals, without zero-point energy, spin–orbit coupling, a Hubbard U or long-range dispersion forces."}, "structure": {"cell": {"a": 3.241, "c": 16.317}, "sites": [["Na", "3a", 0, 0, 0], ["In", "3b", 0, 0, 0.5], ["O", "6c", 0, 0, 0.2381]], "relaxed_in": "r²SCAN", "starting_structure": "a calculated one from the Materials Project", "before_relaxation": {"space_group": "R-3m", "cell": {"a": 3.246, "c": 16.278}, "sites": [["Na", "3a", 0, 0, 0], ["In", "3b", 0, 0, 0.5], ["O", "6c", 0, 0, 0.2384]]}}, "values": {"volume_Å3_per_atom": 12.37, "density_g_per_cm3": 5.7, "formation_energy_eV_per_atom": -1.88, "cohesive_energy_eV_per_atom": 4.17, "band_gap_eV": 2.69, "least_direct_gap_eV": 2.77, "magnetic_order": "none"}, "notes_on_the_results": {"notes": ["Relaxed NaInO₂: space group R-3m, 4 atoms in the primitive cell, 12.37 Å³ per atom, 5.70 g/cm³", "Neighbours: Na has 6 O at 2.43 Å [NaO₆ octahedron, angles 84 to 96°]. In has 6 O at 2.20 Å [InO₆ octahedron, angles 85 to 95°]. O has 3 In at 2.20 Å and 3 Na at 2.43 Å. The shortest Na–Na distance is 3.24 Å, In–In 3.24 Å and Na–In 3.30 Å.", "Formation energy: −1.880 eV per atom, from bcc Na (space group Im-3m), tetragonal In (space group I4/mmm) and O₂ molecules.", "Magnetism: no moments survive from a start with parallel spins.", "Band gap (r²SCAN): 2.69 eV, indirect, from the zone-boundary point k = (0, 0, 1.5) to Γ. The least direct gap is 2.77 eV, at Γ. Here k is in the reciprocal axes of the conventional cell."]}, "run_times": {"this_calculation": ["r²SCAN single point, 2 runs (4 atoms): 4 s (864 k-points) and 12 s (196 k-points, spin-polarised) on 4 vCPUs (AMD EPYC).", "r²SCAN relaxation (4 atoms, 196 k-points, 5 steps): 6 s on 4 vCPUs (Intel Xeon Platinum 8259CL).", "r²SCAN single point with band energies, 2 runs (4 atoms, 196 k-points): 2 s (bands at 18 k-points) and 4 s (bands at 150 k-points) on 4 vCPUs.", "Together these used 1.9 vCPU-minutes."]}}